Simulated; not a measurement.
{"formula": "PtS2", "space_group": "P-3m1", "property": "phonon-limited carrier mobility", "of": {"carriers": "holes"}, "method": {"name": "Iterated Boltzmann equation with all phonons and electron–phonon matrix elements in PBEsol at the structure given, dipoles and quadrupoles included, on bands that our own script fitted to HSE06's, with spin–orbit coupling in the bands but not in the permittivities", "program": "ABINIT 10.8.3, and our DFT code for HSE06's bands", "known_error": "It leaves out defects, dopants and two-phonon scattering, and in our tests on ten mobilities it gave 0.7 to 3.2 times the measured value, and typically 1.7 times. None of those ten was across layers, where GaSe's electrons got 5 to 6.5 times their measured mobility."}, "notes": ["The conductivity mass is the harmonic mean over three axes.", "Values without an axis are means over directions.", "The phonon that bends the layers is hard to interpolate, and our own script may have corrected it, which moved that phonon by 15 to 27% in two tests."], "caution": "Some of these results are doubtful; see the notes after them.", "values": {"drift_mobility_300K_cm2_per_V_s": 40, "drift_mobility_by_axis_300K_cm2_per_V_s": {"a": 44, "c": 31}, "weighted_mobility_300K_cm2_per_V_s": 250, "diffusion_coefficient_300K_cm2_per_s": 1.0, "momentum_relaxation_time_300K_fs": 21, "acoustic_branches_share_of_resistance_to_nearest_5_percent": null, "conductivity_mass_300K_in_electron_masses": 0.93, "conductivity_mass_by_axis_300K_in_electron_masses": {"a": 1.1, "c": 0.71}, "density_of_states_mass_of_all_valleys_300K_in_electron_masses": 3.4, "effective_density_of_states_300K_1e19_per_cm3": 16, "modelled_seebeck_coefficient_at_1e18_per_cm3_300K_microvolt_per_K": 570, "modelled_highest_power_factor_300K_microwatt_per_cm_K2": 19, "electronic_permittivity": 13.8, "static_permittivity": 14.9, "highest_phonon_energy_meV": 44}, "structure": {"cell": {"a": 3.552, "c": 5.127}, "sites": [["Pt", "1a", 0, 0, 0], ["S", "2d", "1/3", "2/3", 0.2391]], "relaxed_in": "r²SCAN+rVV10", "starting_structure": "a measured one from the Crystallography Open Database"}, "ground_state": {"method": "r²SCAN+rVV10", "program": "our DFT code", "energy_above_hull_meV_per_atom": 0, "magnetic_order": "none"}, "notes_on_the_results": {"notes": ["Along at least one direction, the mobility isn't converged.", "The holes lie in six valleys near k = (0, 0.17, 0.2) in the cell's reciprocal vectors. The valleys' places and number are PBEsol's.", "The acoustic phonons (the three lowest branches) cause about 55% of the resistance, as found by a run with them alone.", "The permittivities are PBEsol's, with its gap widened by 0.74 eV, as much as HSE06 widens it between PBEsol's edges. 1/ε∞ − 1/ε₀, together with the polar phonons' energy, sets how strongly those of long wavelength scatter. At shorter wavelengths the scattering keeps more of PBEsol's own screening.", "The Seebeck coefficient and the power factor are from a model with these carriers alone, in which the conductivity is a power of the energy, fitted to the Boltzmann equation's solution. The power factor is the highest within the doping that the model covers, at about 10²⁰ per cm³. The model leaves out scattering by dopants, screening by their carriers, and phonon drag. In our tests on 19 samples of seven crystals, within the doping that it covers, it gave 0.3 to 1.4 times the measured Seebeck coefficients, and typically 0.8 times. It gave 1.2 to 6 times four measured power factors. With a third as many wavevectors the power factor is 8% higher. On that mesh the mobility changes the other way, so the difference comes from the model's fitted exponent or the density-of-states mass.", "With PBEsol's own bands (conductivity mass 0.68 mₑ) and electronic permittivity (17.4), the mobility would be about 2.8 times as high. With a third as many wavevectors for the carriers, the mobility is 4% lower. That is for the mean. The coarser mesh gives 34 in the basal plane and 47 along c, so the mobility isn't converged along c. That coarser mesh, or one like it, gave the acoustic phonons' share and the values on PBEsol's own bands, which may be far off, so the share isn't among the values.", "The remaining notes are on the crystal's structure and ground state.", "At its size, the gap in r²SCAN+rVV10 is typically 20 to 40% too narrow, by our tests, and can be under half the real one."]}, "run_times": {"this_property": ["ABINIT, PBEsol search for band valleys with its ground state (3 atoms, bands with spin–orbit coupling): 2.8 min on 32 vCPUs (AMD EPYC).", "ABINIT, PBEsol DFPT electron–phonon coupling with its ground state and iterative Boltzmann mobilities (3 atoms, 75-point q-mesh, k-meshes up to 38×38×24 near the band edge, bands with spin–orbit coupling): 46 min on 60 vCPUs (AMD EPYC)."]}}